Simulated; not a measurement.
{"formula": "Ge3SiO8", "space_group": "P3_221", "property": "point defect", "of": {"defect": "Si on Ge's site", "site": ["Ge", "6c", 0.2274, 0.73, 0.0142]}, "method": {"name": "DD-RSH-CAM supercell at one k-point, with the atoms relaxed from where r²SCAN left them after a search in PBEsol, and corrected for its size, with r²SCAN's changes of energy in a larger supercell of 144 atoms", "program": "VASP 6.6.1, with our DFT code for the band gap and the permittivities, and pydefect 0.10.1 for the correction", "known_error": "This sort of defect wasn't checked systematically, but donors' levels deeper than 0.1 eV were 0.4 eV from measured ones on average, and anion vacancies' 0.2 eV; those tests had no larger supercell and no relaxation in the hybrid."}, "notes": ["An electron that might trap itself beside it wasn't sought. This Si has no valence electron left to give once the defect's charge is 0, so at +2 the further holes are on the host's atoms. Only the nearest neighbours are listed, so longer bonds may be left out. An element's sites are numbered in the order in which the structure lists them.", "In our tests on nine oxides of Zn, Cd or main-group metals, DD-RSH-CAM's gap was always wider than the measured one, by 0.7 eV on average. So this gap may be too wide, and levels may lie nearer one edge or both than is given.", "The remaining notes are on the crystal's structure and ground state.", "The gap in r²SCAN is typically 20 to 30% too narrow, by our tests."], "caution": "Some of these results are doubtful; see the notes after them.", "values": {"host_band_gap_eV": 9.08, "stable_charges": null, "transition_levels": [{"charges": "+2/+1", "above_valence_band_eV": null, "below_conduction_band_eV": null}, {"charges": "+1/0", "above_valence_band_eV": null, "below_conduction_band_eV": null}]}, "structure": {"cell": {"a": 9.944, "c": 5.6}, "sites": [["Ge", "3a", 0.2703, 0, "2/3"], ["Ge", "6c", 0.2274, 0.73, 0.0142], ["Si", "3a", 0.7774, 0, "2/3"], ["O", "6c", 0.0523, 0.7101, 0.109], ["O", "6c", 0.0579, 0.1987, 0.0944], ["O", "6c", 0.1476, 0.4494, 0.4339], ["O", "6c", 0.1943, 0.5485, 0.9233]], "relaxed_in": "r²SCAN", "starting_structure": "an ordered model of a disordered alloy, made by putting other elements into a structure from the Materials Project or the Crystallography Open Database and relaxing it with the learned potential PET-OMat"}, "ground_state": {"method": "r²SCAN", "program": "our DFT code", "energy_above_hull_meV_per_atom": 51, "magnetic_order": "none"}, "notes_on_the_results": {"notes": ["Charges from +2 to −2 were calculated, in a supercell of 72 atoms whose images lie 9.9 Å apart. There, at one mean-value k-point, away from Γ, VASP relaxed 48 defect structures with PBEsol, and then, with r²SCAN, the best at each charge that the defect held. A relaxation stops, often at its first step in the second functional, once it is predicted to gain under 4 meV more in the first or 8 meV in the second, and that gain is counted. One that runs out of steps may have up to 50 meV left. The size correction (after Kumagai and Oba) uses a static permittivity of 5.5 to 5.7 by axis. Each of two sites of Ge had its own search through the charges. The numbers here are for the site Ge2, on which the defect costs least in r²SCAN, to within 0.1 eV, in mid-gap.", "VASP then relaxed the perfect cell and four of the defect's structures in DD-RSH-CAM, on the same lattice. The perfect cell's atoms moved by up to 0.11 Å, which gained 2.16 eV, and the defect's structures were given the same moves beforehand. The valence-band top is the perfect cell's highest level, moved by r²SCAN's step from its k-point to the true top. The gap of 9.08 eV is DD-RSH-CAM's by our DFT code on r²SCAN's structure, plus the 0.58 eV by which relaxing widened it at the cell's k-point. DD-RSH-CAM's share of exact exchange falls from 100% at short range to 36% at long range, which is the inverse of the crystal's electronic permittivity, and is half way between at 0.4 Å.", "The study in r²SCAN has these doubts. A hole traps itself beside it by 0.82 eV, and in the perfect crystal by 0.81 eV, so the defect hardly binds it, and the energy and levels at a charge of +1 aren't counted. The hybrid started only from its structures, so a level beside a charge of +1 isn't settled here either.", "With r²SCAN, VASP also relaxed the states that are stable or nearly so in a larger supercell, of 144 atoms whose images lie 11.4 Å apart, and corrected them likewise. That changed their energies by 0.00 eV at +1 and +0.01 eV at 0. DD-RSH-CAM wasn't run in that cell, and its energies at those charges are given the same changes.", "As the Fermi level rises through the gap, the defect's charge seems to go from +2 to +1, then 0. (+2/+1) isn't settled, and came out 1.10 eV above the valence-band top and 7.98 eV below the conduction-band bottom. (+1/0) isn't settled, and came out 1.71 eV above the valence-band top and 7.37 eV below the conduction-band bottom. No negative state was found to be stable in the gap.", "Counting from the valence-band top, the study from r²SCAN's energies, in HSE06's gap of 5.9 eV, has (+1/0) at 0.82 eV. That puts (+1/0) 5.03 eV below HSE06's conduction-band bottom. That study's energy at a charge of +1 isn't plain r²SCAN's, whose self-interaction tends to spread a carrier. The trapped hole's energy is taken from its orbital, as calculated in the same structure without that carrier. Not all of that study's levels are settled.", "At a charge of 0, it has 4 O at 1.60 Å, where Ge had 4 O at 1.70 Å. At a charge of +1, with one unpaired electron and 84% of the atoms' spin on one O, it has 4 O at 1.56 to 1.75 Å, where Ge had 4 O at 1.70 Å. At a charge of +2, it has 4 O at 1.54 to 1.66 Å, where Ge had 4 O at 1.70 Å, and lies 0.4 Å off the site, and one O atom has moved 1.9 Å off its site, and two O have formed a bond of 1.50 Å.", "The defect's own relaxation in DD-RSH-CAM gained 0.30 eV at +2, 0.14 eV at +1 and 0.03 eV at 0. With self-interaction taken out, the study in r²SCAN traps a hole 0.82 eV from the valence-band top, at a charge of +1. Methods can differ by half an eV or more on such a carrier, even on one structure.", "The following capture's numbers are only for information, and aren't settled, since its level isn't. At a charge of +1 the defect can capture an electron from the conduction-band bottom, which frees 7.37 eV. The atoms then move, by 2.3 amu^½ Å in mass-weighted distance, and give 1.96 eV to phonons, so the emission peaks at 5.41 eV. Of that relaxation, 0.36 eV is the correction for the cell's size, mostly for the ions' polarisation beyond it. The motion and its forces are only those within the cell. By the forces that set off that motion, the phonons' mean energy is 86 meV, and so the Huang–Rhys factor is 23. That makes the band 0.97 eV wide at half its height in the cold, and 1.00 eV at 300 K. The two states' parabolas cross 3.7 eV up, which is the classical barrier to capture without light. Any error in DD-RSH-CAM's gap passes into these energies.", "At a charge of 0 at least one starting structure didn't settle, or rearranged the whole cell, and is left out.", "The levels on the other site are only for information, and are from r²SCAN's energies in the first supercell, counted from HSE06's valence-band top. On Ge1 it costs 0.02 eV more in mid-gap, and has (+1/0) at 0.82 eV."]}, "run_times": {"this_property": ["Our DFT code, r²SCAN DFPT permittivity and Born charges with their ground state (36 atoms, 36 k-points, further k-points of its own for the field's response): 45 s on 16 vCPUs (AMD EPYC).", "Our DFT code, RPA@r²SCAN dielectric matrix at one q-point with its ground state (36 atoms, 2 k-points, 2,000 empty bands, 150 eV screening cutoff): 2.3 min on 16 vCPUs (AMD EPYC).", "Our DFT code, DD-RSH-CAM single point (36 atoms, 16 k-points): 2.1 min on 16 vCPUs (AMD EPYC).", "Our DFT code, DD-RSH-CAM's screened stand-in single point with band energies (36 atoms, 16 k-points, bands at 2 k-points): 2.1 min on 16 vCPUs (AMD EPYC 9R45).", "Our DFT code, r²SCAN single point (36 atoms, 36 k-points): 34 s on 4 vCPUs (Intel Xeon 6975P-C).", "Our DFT code, HSE06 single point with band energies (36 atoms, 16 k-points, bands at 2 k-points): 92 s on 16 vCPUs (AMD EPYC).", "Our DFT code, r²SCAN single point with band energies (36 atoms, 36 k-points, bands at 4 k-points): 26 s on 4 vCPUs (AMD EPYC).", "Our DFT code, r²SCAN DFPT Γ-point phonons, permittivity and Born charges with their ground state (36 atoms, 36 k-points, further k-points of its own for the field's response): 3.3 min on 16 vCPUs (AMD EPYC).", "pydefect, finite-size charge corrections, 59 runs: 2 to 4 s each on 4 vCPUs (AMD EPYC), summing to 2.5 min.", "Its runs, timed or not, include those on the perfect crystal, and the semilocal search for the defect's structures."]}}